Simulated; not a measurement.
{"formula": "CrTi2F9", "space_group": "C2", "property": "relaxed structure and formation energy", "method": {"name": "r²SCAN+U (U = 1 eV on Cr and 1.4 eV on Ti)", "program": "dft", "known_error": "On oxides and halides with a U in our tests, it missed measured formation enthalpies by 0.03 eV per atom and volumes by 1% on average. Its competing phases and elements may have used any of our builds. Put on one zero, their energies agreed within 0.13 meV per atom in nine of ten, but about one magnetic run in fifty ended in another state."}, "notes": ["The hull is built from a list of measured and predicted phases of these elements, in the same method. Most of those were relaxed by a learned potential and then loosely by DFT, which in a few left the potential's cell as it was.", "The energies of the metals with a U, and of O₂, F₂ and Cl₂, each have a shift that is fitted to measured formation enthalpies.", "In our tests on fluorides of Cr and Co, the method favoured the metal's higher valence by about 0.2 eV per metal atom, which bears on the energy above the hull.", "A label such as F1 counts that element's sites, in the structure's order.", "The formation energy is relative to Cr's fitted energy, Ti's fitted energy and F₂'s fitted energy.", "Our list of phases has no other structure of this formula, so none was compared.", "In our tests on five chlorides and bromides, the gap in r²SCAN with a U was up to 1.5 eV too narrow. We have tested no fluoride, whose gap may be several eV too narrow.", "r²SCAN+U can choose the wrong magnetic order, or give one to a crystal that really has none.", "With a U, an order of the d orbitals can distort a crystal far more than it really does."], "caution": "Some of these results are doubtful; see the notes after them.", "values": {"formation_energy_eV_per_atom": -3.457, "energy_above_hull_meV_per_atom": 13, "band_gap_eV": 1.44, "gap_is_direct": false, "least_direct_gap_eV": 1.47, "density_g_per_cm3": 2.98, "volume_Å3_per_atom": 14.82, "magnetic_order": "ferrimagnetic", "kind_of_order_is_decided_in_this_method": true, "net_moment_μB_per_formula_unit": 1.0, "dimensions_of_bonding": 3, "is_polar": true, "nearest_neighbours_Å": {"Cr–F": 1.89, "Ti–F": 1.91}, "neighbours": {"Cr": "6 F (2 at 1.89, 2 at 1.90 and 2 at 1.93 Å) [CrF₆ octahedron]", "Ti": "6 F at 1.91 to 2.02 Å [TiF₆ octahedron]", "F1 and F5": "2 Ti at 1.91 to 2.02 Å (176 to 178° apart)", "F2, F3 and F4": "1 Cr at 1.89 to 1.93 Å and 1 Ti at 1.93 to 2.00 Å (Cr–F–Ti 178°)"}, "shortest_distances_of_other_pairs_Å": {"Cr–Ti": 3.86, "Ti–Ti": 3.93}, "lowest_mixture_of_other_formulas": [{"formula": "CrTiF6", "space_group": "P-1", "share_of_atoms": 0.667, "formation_energy_eV_per_atom": -3.365, "structure_is_from": "our own calculations"}, {"formula": "TiF3", "space_group": "C2/c", "share_of_atoms": 0.333, "formation_energy_eV_per_atom": -3.682, "structure_is_from": "the Materials Project"}], "energy_above_that_mixture_meV_per_atom": 13}, "structure": {"cell": {"a": 9.56, "b": 5.506, "c": 6.759, "beta": 90.37}, "sites": [["Cr", "2a", 0, 0, 0], ["Ti", "4c", 0.1666, 0.5024, 0.3289], ["F", "2b", 0, 0.5088, 0.5], ["F", "4c", 0.0829, 0.2409, 0.1624], ["F", "4c", 0.0842, 0.7491, 0.1613], ["F", "4c", 0.1611, 0.997, 0.8375], ["F", "4c", 0.2499, 0.2683, 0.502]], "relaxed_in": "r²SCAN+U (U = 1 eV on Cr and 1.4 eV on Ti)", "before_relaxation": {"source": "a calculated one, made by putting other elements into a structure from the Materials Project or the Crystallography Open Database and relaxing it with the learned potential PET-OMat", "space_group": "P-3m1", "cell": {"a": 5.594, "c": 6.969}, "sites": [["Cr", "1a", 0, 0, 0], ["Ti", "2d", "1/3", "2/3", 0.3342], ["F", "3f", 0.5, 0, 0.5], ["F", "6i", 0.1718, 0.8282, 0.181]]}}, "notes_on_the_results": {"notes": ["A learned potential took the relaxation's first steps, and DFT finished it. Its relaxation looked for no distortion of lower symmetry, except any that an order of spins or orbitals brings. A separate calculation of its harmonic phonons, in the same method, gave an imaginary mode. That may mean that the crystal would distort at 0 K, but in a metal or a magnet it can also be only an error of that calculation. These values are for the structure as given.", "The crystal's relaxation began in space group P-3m1 with 12 atoms in the primitive cell, and didn't keep that symmetry.", "Through its 6 F, Cr shares corners with 6 Ti. Through its 6 F, Ti shares corners with 3 Cr and 3 Ti (Ti–F–Ti 176 to 178°).", "Occupations of the d shells' natural orbitals, out of 1 for each spin, with U = 1 eV on Cr and 1.4 eV on Ti: Cr, majority 0.97 × 3, 0.23, 0.22 and minority 0.19, 0.18, 0.10 × 2, 0.08; Ti, majority 0.97, 0.19, 0.15, 0.12, 0.09 and minority 0.17, 0.15, 0.09 × 2, 0.07.", "The electrons with a U may settle in several states, and this is the lowest that a search found in this cell. The orbitals with a U have less symmetry than the starting structure, and the atoms were free to follow.", "The band gap is indirect, from the zone-boundary point k = (1, 0, 0) to Γ. Both edges of the gap belong to the minority spin. The least direct gap within one spin lies at the zone-boundary point k = (1, 0, −0.5). Here k is in the reciprocal axes of the conventional cell."]}, "run_times": {"relaxation_and_ground_state": ["r²SCAN+U single point, 5 runs (12 atoms, 4×4×4 k-mesh, spin-polarised): 24 to 65 s each on 4 vCPUs (Intel Xeon), summing to 3.3 min.", "r²SCAN+U search for the lowest filling of the orbitals, 3 runs (12 atoms, 18 k-points, spin-polarised, light settings): 13 s to 6.7 min each on 4 vCPUs (Intel Xeon), summing to 11 min.", "r²SCAN+U single point, 13 runs: from 10 s (12 atoms, 48 k-points, light settings) to 19 s (24 atoms, 24 k-points, spin-polarised, light settings) on 4 vCPUs, summing to 3.0 min.", "r²SCAN+U single point, 8 runs (24 atoms, spin-polarised, light settings): from 8 s (30 k-points) to 11 s (24 k-points) on 16 vCPUs (AMD EPYC), summing to 76 s.", "r²SCAN+U relaxation (12 atoms, 288 k-points, spin-polarised, 11 steps): 37 s on 16 vCPUs (AMD EPYC).", "r²SCAN+U relaxation, 4 runs (12 atoms, spin-polarised): from 38 s (108 k-points, 3 steps) to 93 s (60 k-points, 13 steps) on 4 vCPUs (Intel Xeon 6975P-C), summing to 4.5 min.", "r²SCAN+U relaxation (12 atoms, 240 k-points, spin-polarised, 2 steps): 4 s on one H100 GPU.", "r²SCAN+U single point with band energies (12 atoms, 240 k-points, bands at 87 k-points, spin-polarised): 61 s on 4 vCPUs (Intel Xeon 6975P-C).", "r²SCAN+U single point with band energies (12 atoms, 240 k-points, bands at 16 k-points, spin-polarised): 11 s on 16 vCPUs (AMD EPYC).", "Together these used 2.1 vCPU-hours and 4 s of an H100."]}}